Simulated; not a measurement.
{"formula": "C7H7N5O2S", "space_group": "P-1", "property": "Bader charges", "method": {"name": "r²SCAN+rVV10, with Bader's analysis of the density", "program": "our DFT code", "known_error": "In our tests on over 100 crystals, our DFT code's and VASP's mean charges of an element differed by 0.01 e in the median, and by about 0.3 e at most, in perchlorates, where our DFT code's match a calculation with all the electrons."}, "notes": ["Sites are numbered by element in the order of the structure's list, and are given only where an element's atoms differ by 0.05 e or more.", "A Bader charge is not an oxidation state: in a salt it's usually smaller, and in an alloy it also counts how the atoms share the space.", "Our own script averages the atoms' charges, and gives any maximum of the density on a bond between two like atoms of a non-metal or metalloid to those atoms.", "The remaining notes are on the crystal's structure and ground state.", "In a crystal of molecules, the gap in r²SCAN+rVV10 was typically 35 to 45% narrower than by G₀W₀ in our tests."], "structure": {"cell": {"a": 6.78, "b": 7.105, "c": 10.136, "alpha": 88.13, "beta": 99.82, "gamma": 110.35}, "sites": [["C", "2i", -0.0007, 0.3205, 0.2181], ["C", "2i", 0.0129, 0.2501, 0.0941], ["C", "2i", 0.1528, 0.7724, 0.0123], ["C", "2i", 0.1759, 0.6303, 0.7635], ["C", "2i", 0.3284, 0.7229, 0.9945], ["C", "2i", 0.3399, 0.6518, 0.8712], ["C", "2i", 0.4053, 0.7227, 0.3609], ["H", "2i", 0.1447, 0.8281, 0.1087], ["H", "2i", 0.1492, 0.2097, 0.0823], ["H", "2i", 0.1363, 0.6785, 0.4413], ["H", "2i", 0.1877, 0.5789, 0.6667], ["H", "2i", 0.2842, 0.9268, 0.4127], ["H", "2i", 0.4574, 0.7397, 0.0773], ["H", "2i", 0.4762, 0.6138, 0.8564], ["O", "2i", 0.1233, 0.3576, 0.4762], ["O", "2i", 0.2821, 0.1784, 0.3447], ["N", "2i", 0.1526, 0.1693, 0.7614], ["N", "2i", 0.2649, 0.7787, 0.4093], ["N", "2i", 0.2853, 0.1545, 0.7145], ["N", "2i", 0.4023, 0.542, 0.3334], ["N", "2i", 0.4194, 0.1123, 0.6644], ["S", "2i", 0.2067, 0.3431, 0.3554]], "relaxed_in": "r²SCAN+rVV10", "starting_structure": "a measured one from the Crystallography Open Database"}, "values": {"mean_charges_e": {"C": 0.21, "H": 0.2, "O": -1.4, "N": -0.65, "S": 3.19}, "charges_of_unlike_sites_e": {"C1": -0.22, "C2": -0.01, "C3": -0.02, "C4": -0.01, "C5": -0.03, "C6": -0.01, "C7": 1.75, "H1": 0.08, "H2": 0.07, "H3": 0.51, "H4": 0.11, "H5": 0.52, "H6": 0.04, "H7": 0.08, "N1": 0.17, "N2": -1.31, "N3": -0.15, "N4": -1.52, "N5": -0.43}, "mean_basin_volumes_Å3": {"C": 10.5, "H": 5.3, "O": 17.2, "N": 14.6, "S": 5.5}}, "ground_state": {"method": "r²SCAN+rVV10", "program": "our DFT code", "energy_above_hull_meV_per_atom": 310, "magnetic_order": "none"}, "notes_on_the_results": {"notes": ["The remaining notes are on the crystal's structure and ground state.", "Its volume ends 7% smaller than in the measured structure from which it began. The calculation leaves out thermal and zero-point expansion."]}, "run_times": {"this_property": ["Our DFT code, r²SCAN+rVV10 single point with Bader charges (44 atoms, 90 k-points): 32 s on 16 vCPUs (Intel Xeon)."]}}